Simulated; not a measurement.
{"formula": "YCo2In", "space_group": "Pmma", "property": "magnetic moments under pressure", "method": {"name": "r²SCAN, from cells of slightly less and more volume with the shape and atoms relaxed, at 0 K", "program": "dft", "known_error": "In our tests of r²SCAN on three strongly magnetic metals, the net moment's fall with pressure was within 12% of the measured one in two of them, but three times too small in YFe₂, and in 29 crystals whose d ln m/d ln V was 1 or more, another meta-GGA found no magnetic order in half, and typically differed by a factor of two in the rest."}, "notes": ["The remaining notes are on the crystal's structure and ground state.", "r²SCAN puts the magnetic metals Cr, Fe and Co too low in energy beside many of their compounds, so one that has been made can seem unstable, most of all where that element is among its competing phases.", "r²SCAN can give a metal moments that are too large, or that the real one lacks, and can choose the wrong order."], "caution": "Some of these results are doubtful; see the notes after them.", "values": {"log_moment_slope_with_log_volume": 0.53, "hydrostatic_bulk_modulus_GPa": 95.8}, "structure": {"cell": {"a": 4.982, "b": 4, "c": 7.289}, "sites": [["Y", "2e", 0.25, 0, 0.2917], ["Co", "2b", 0, 0.5, 0], ["Co", "2e", 0.25, 0, 0.9179], ["In", "2f", 0.25, 0.5, 0.6494]], "relaxed_in": "r²SCAN", "starting_structure": "a calculated one from the Materials Project"}, "ground_state": {"method": "r²SCAN", "program": "dft", "energy_above_hull_meV_per_atom": 23, "magnetic_order": "antiferromagnetic", "kind_of_order_is_decided_in_this_method": false}, "notes_on_the_results": {"notes": ["With 2% less and more volume (steps of 0.02 in ln V), and the shape and atoms relaxed, in the same magnetic order, the pressure changes by +2.01 and −1.83 GPa, which is a bulk modulus of 95.8 GPa. Each 1% of volume changes a by 0.36%, b by 0.23% and c by 0.41%.", "The integral of the spin density's size, which is 1.06 μB per atom, changes by −1.06% when squeezed and by +1.05% when stretched, so d ln m/d ln V is 0.53.", "Its elastic constants didn't settle whether the structure is mechanically stable, and these results are for it with its symmetry kept.", "The remaining notes are on the crystal's structure and ground state.", "The magnetic order is undecided, since the lowest states are too close to rank with confidence."]}, "run_times": {"this_property": ["r²SCAN relaxation in a fixed cell, 6 runs (16 atoms, 330 k-points, spin-polarised): from 32 s (3 steps) to 55 s (4 steps) on 16 vCPUs (AMD EPYC), summing to 4.0 min."]}}